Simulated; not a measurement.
{"material": "amorphous Al₀.₆Si₀.₄O₁.₀₃N₀.₄₄ on InP", "family": "amorphous insulators on silicon, germanium and other cubic channels", "design": {"channel": "InP", "host": "Al", "guest": "Si", "share": 0.4, "nitrogen": 0.3}, "what": "one periodic stack of amorphous Al₀.₆Si₀.₄O₁.₀₃N₀.₄₄ and InP(001), with two interfaces", "formula": "Al42In48N34O80P40Si28", "method": "A stack is periodic, with two abrupt interfaces on InP(001), and has no native oxide, interlayer, hydrogen or fixed charge. Both of the channel's faces end in In. The insulator has just enough extra anions to take the electrons of the faces' cut bonds. The insulator was melted and quenched between the faces by the learned potential PET-MAD, with every mass set to 25 u, under restraints that keep the channel whole, its back bonds free of anions, the anions apart and the film unpolarised. Then r²SCAN relaxed it for up to about eight steps at one k-point, with the channel's inner planes held, and lined up the two sides by the potentials at their atoms. The insulator's edges are medians over 6 cells of the glass alone, which PET-MAD quenched and r²SCAN relaxed. They are from PBE0 with 1/ε∞ of exact exchange, in one snapshot of PET-MAD's zero-point and 300 K vibrations. The channel's edges are HSE06's at r²SCAN's lattice, with the valence edge raised as spin–orbit coupling raises r²SCAN's. The code is our DFT code, but for the channel's lattice and spin–orbit shift and the glass's ε∞, which are VASP's.", "check_against_measurements": {"summary": "This method failed its check, against internal photoemission from one group on 12 channels and photoemission from seven groups on silicon. Between channels, a change in the insulator's conduction edge over the channel's valence edge was 0.68 eV off (root mean square), where 0.5 was allowed and predicting no change gives 0.70. A change of insulator was 0.69 eV off for electrons, against 0.64, and 0.87 for holes, against 0.92. Without silica, both were about twice as far off as predicting no change. Against internal photoemission, the conduction edges of insulators other than silica lay 0.5 eV too low on silicon, on average, and 0.5 eV too high on germanium. Barriers for holes were 0.7 eV too high on average, and Al₂O₃'s and HfO₂'s on silicon 0.9 to 2.3 eV too high. Nine of the alloy channels weren't compared, SiGe among them. The channel's gap, which the barrier for electrons subtracts, is unchecked, as are the density, the permittivity and the bonds.", "properties": {}}, "caveats": ["The potential feels no long-range field, and it sets where the ions near the interface end up, and so the interface's dipole. Melting eight pairs again in r²SCAN moved their mean barriers by up to 0.7 eV, and the standard errors leave that out.", "A stack has a gap if r²SCAN gives it over 0.3 eV at its one k-point. The others are averaged in, and the mean is unsound if they are the majority.", "By our own rule, a cell is partly crystallised if its cations' strongest Bragg peak is over half a perfect crystal's. Glassy ones have 0.15 to 0.4 of it, and some lie between.", "The hybrid's gaps of these glasses can miss those of real films by about 2 eV either way. Silica's is 9.9 eV against a measured 8.9 (Afanas'ev and Stesmans, 2000)."], "against_photoemission": "This very pair wasn't compared. In the check's Al₂O₃ on InP, the insulator's conduction edge over the channel's valence edge is within 0.1 eV of one group's measured value, and the barrier for holes is 1.08 eV above what follows from that group's gap of the insulator. Nitrogen moves the valence edge, and this design may miss by another amount.", "this_stack": {"electron_barrier_ev": 3.178, "hole_barrier_ev": 1.783, "r2scan_gap_at_one_k_point_ev": 1.504}, "mean_of_all_stacks": {"electron_barrier_ev": 3.11, "hole_barrier_ev": 1.859, "percent_with_a_gap": 80.0}, "partly_crystallised": false, "strongest_bragg_peak_of_the_cations": 0.126, "mean_atom_of_the_channel_faces": {"bonds_to_insulator_anions": 2.312, "bonds_to_insulator_cations": 0.5, "bonds_along_the_face": 0.0, "share_with_under_four_bonds": 0.062}, "largest_force_left_ev_angstrom": 0.129, "quench_ps": 13.8, "structure_from_learned_potential": {"lattice_angstrom": [[11.81, 0.0, 0.0], [0.0, 11.81, 0.0], [0.0, 0.0, 33.306]], "sites_fractional": [["In", 0.0062, 0.0123, 0.4476], ["In", 0.25, 0.2366, 0.4508], ["In", 0.9931, 0.4712, 0.4436], ["In", 0.2677, 0.758, 0.4241], ["In", 0.5039, 0.9712, 0.4396], ["In", 0.7758, 0.2667, 0.4516], ["In", 0.5762, 0.5022, 0.4697], ["In", 0.763, 0.7427, 0.4372], ["P", 0.1419, 0.3721, 0.4011], ["P", 0.382, 0.1224, 0.4031], ["P", 0.1219, 0.8879, 0.3965], ["P", 0.3935, 0.6065, 0.4012], ["P", 0.634, 0.3793, 0.4067], ["P", 0.8736, 0.1234, 0.4021], ["P", 0.6384, 0.87, 0.3935], ["P", 0.8889, 0.6142, 0.3985], ["In", 0.0043, 0.2508, 0.3573], ["In", 0.2553, 0.0072, 0.3536], ["In", 0.0028, 0.7524, 0.3538], ["In", 0.2568, 0.5036, 0.3554], ["In", 0.5038, 0.2566, 0.358], ["In", 0.7564, 0.0061, 0.3535], ["In", 0.4977, 0.7432, 0.3546], ["In", 0.7485, 0.4979, 0.3553], ["P", 0.125, 0.125, 0.3103], ["P", 0.375, 0.375, 0.3103], ["P", 0.125, 0.625, 0.3103], ["P", 0.375, 0.875, 0.3103], ["P", 0.625, 0.125, 0.3103], ["P", 0.875, 0.375, 0.3103], ["P", 0.625, 0.625, 0.3103], ["P", 0.875, 0.875, 0.3103], ["In", 0.0, 0.0, 0.2659], ["In", 0.25, 0.25, 0.2659], ["In", 0.0, 0.5, 0.2659], ["In", 0.25, 0.75, 0.2659], ["In", 0.5, 0.0, 0.2659], ["In", 0.75, 0.25, 0.2659], ["In", 0.5, 0.5, 0.2659], ["In", 0.75, 0.75, 0.2659], ["P", 0.125, 0.375, 0.2216], ["P", 0.375, 0.125, 0.2216], ["P", 0.125, 0.875, 0.2216], ["P", 0.375, 0.625, 0.2216], ["P", 0.625, 0.375, 0.2216], ["P", 0.875, 0.125, 0.2216], ["P", 0.625, 0.875, 0.2216], ["P", 0.875, 0.625, 0.2216], ["In", 0.0, 0.25, 0.1773], ["In", 0.25, 0.0, 0.1773], ["In", 0.0, 0.75, 0.1773], ["In", 0.25, 0.5, 0.1773], ["In", 0.5, 0.25, 0.1773], ["In", 0.75, 0.0, 0.1773], ["In", 0.5, 0.75, 0.1773], ["In", 0.75, 0.5, 0.1773], ["P", 0.125, 0.125, 0.133], ["P", 0.375, 0.375, 0.133], ["P", 0.125, 0.625, 0.133], ["P", 0.375, 0.875, 0.133], ["P", 0.625, 0.125, 0.133], ["P", 0.875, 0.375, 0.133], ["P", 0.625, 0.625, 0.133], ["P", 0.875, 0.875, 0.133], ["In", 0.0083, 0.999, 0.0864], ["In", 0.249, 0.2488, 0.0864], ["In", 0.007, 0.5002, 0.0901], ["In", 0.2506, 0.7507, 0.0867], ["In", 0.496, 0.0048, 0.086], ["In", 0.75, 0.248, 0.091], ["In", 0.4977, 0.5006, 0.0888], ["In", 0.7498, 0.7543, 0.0895], ["P", 0.1354, 0.3899, 0.0441], ["P", 0.3701, 0.1257, 0.041], ["P", 0.1454, 0.8849, 0.0403], ["P", 0.3798, 0.6251, 0.0408], ["P", 0.6315, 0.3784, 0.0482], ["P", 0.8869, 0.1428, 0.0476], ["P", 0.6419, 0.8917, 0.0449], ["P", 0.8854, 0.6334, 0.0494], ["In", 0.9591, 0.3174, 0.0067], ["In", 0.2612, 0.0035, 0.9792], ["In", 0.9917, 0.7713, 0.0061], ["In", 0.2844, 0.4778, 0.9924], ["In", 0.506, 0.2617, 0.0038], ["In", 0.7675, 0.0347, 0.9986], ["In", 0.5447, 0.7332, 0.0092], ["In", 0.7801, 0.4882, 0.0069], ["N", 0.3976, 0.2638, 0.7765], ["N", 0.726, 0.0081, 0.8377], ["Al", 0.0849, 0.3546, 0.7176], ["N", 0.4131, 0.3686, 0.9637], ["Al", 0.8461, 0.7103, 0.7681], ["O", 0.8763, 0.8872, 0.9804], ["Al", 0.3265, 0.1707, 0.6225], ["O", 0.9751, 0.6748, 0.8717], ["Al", 0.129, 0.318, 0.6315], ["Si", 0.7389, 0.7437, 0.5906], ["Si", 0.3591, 0.4635, 0.5114], ["O", 0.741, 0.4647, 0.8504], ["Al", 0.8492, 0.7662, 0.8726], ["N", 0.5445, 0.269, 0.5531], ["Si", 0.0409, 0.6472, 0.9164], ["O", 0.3194, 0.8323, 0.7131], ["O", 0.468, 0.7565, 0.5301], ["N", 0.3377, 0.3955, 0.705], ["Al", 0.6589, 0.5197, 0.6378], ["O", 0.8888, 0.4695, 0.5664], ["Al", 0.0169, 0.4668, 0.5403], ["Al", 0.5736, 0.9948, 0.8556], ["O", 0.49, 0.7324, 0.6377], ["Al", 0.2417, 0.2404, 0.7772], ["O", 0.6096, 0.9155, 0.4921], ["Al", 0.193, 0.1083, 0.6995], ["N", 0.2582, 0.9226, 0.5304], ["Al", 0.1771, 0.1525, 0.8636], ["O", 0.8153, 0.03, 0.5728], ["Al", 0.6974, 0.994, 0.6036], ["Si", 0.6634, 0.5669, 0.8686], ["O", 0.0209, 0.5605, 0.4969], ["O", 0.3252, 0.7859, 0.9251], ["O", 0.7186, 0.6553, 0.6278], ["Si", 0.08, 0.1445, 0.9431], ["Si", 0.2218, 0.2873, 0.5501], ["O", 0.5495, 0.762, 0.9465], ["N", 0.9242, 0.3345, 0.4758], ["O", 0.1439, 0.4148, 0.8729], ["Al", 0.0344, 0.6264, 0.7123], ["Si", 0.2057, 0.8392, 0.6827], ["O", 0.2059, 0.1766, 0.9643], ["O", 0.1902, 0.3957, 0.9471], ["Al", 0.4983, 0.6306, 0.5626], ["Al", 0.4551, 0.8547, 0.9216], ["O", 0.9058, 0.5628, 0.6967], ["Si", 0.3042, 0.6646, 0.9061], ["N", 0.9817, 0.3207, 0.6186], ["N", 0.0993, 0.3328, 0.5296], ["Al", 0.0065, 0.0057, 0.8582], ["O", 0.154, 0.6673, 0.8245], ["O", 0.795, 0.7872, 0.4969], ["Al", 0.7455, 0.1806, 0.8256], ["O", 0.6875, 0.8502, 0.6164], ["N", 0.0131, 0.9129, 0.4981], ["Si", 0.7502, 0.1068, 0.6712], ["Si", 0.1358, 0.859, 0.5159], ["O", 0.2673, 0.8013, 0.6399], ["Al", 0.1102, 0.9959, 0.7859], ["Al", 0.1453, 0.6281, 0.5152], ["Al", 0.6424, 0.6468, 0.9358], ["O", 0.5874, 0.6342, 0.8359], ["Al", 0.4184, 0.2814, 0.6795], ["O", 0.5895, 0.0275, 0.5683], ["O", 0.3627, 0.5632, 0.9333], ["N", 0.7203, 0.1581, 0.511], ["O", 0.6704, 0.6153, 0.9865], ["Al", 0.3322, 0.0513, 0.5397], ["Al", 0.6664, 0.2787, 0.7361], ["O", 0.2887, 0.1706, 0.8977], ["O", 0.0696, 0.7541, 0.54], ["O", 0.5475, 0.503, 0.602], ["Si", 0.8609, 0.3961, 0.843], ["O", 0.9176, 0.3583, 0.8867], ["N", 0.1758, 0.859, 0.7749], ["Al", 0.6213, 0.7394, 0.6617], ["O", 0.5414, 0.4922, 0.7563], ["O", 0.8431, 0.287, 0.815], ["N", 0.4472, 0.271, 0.6254], ["O", 0.0008, 0.5286, 0.9342], ["Si", 0.0168, 0.2487, 0.4994], ["Al", 0.6253, 0.7704, 0.5083], ["O", 0.129, 0.5519, 0.5622], ["O", 0.9335, 0.3456, 0.7026], ["O", 0.6445, 0.8141, 0.7044], ["O", 0.3849, 0.8566, 0.4573], ["O", 0.257, 0.5391, 0.4951], ["Al", 0.4424, 0.3869, 0.7449], ["N", 0.998, 0.6628, 0.7712], ["N", 0.7402, 0.673, 0.8942], ["O", 0.1527, 0.0271, 0.8368], ["O", 0.1888, 0.104, 0.7554], ["O", 0.1727, 0.637, 0.9038], ["O", 0.2328, 0.6618, 0.758], ["O", 0.4731, 0.0906, 0.501], ["O", 0.7344, 0.4251, 0.7233], ["N", 0.4828, 0.5222, 0.5231], ["Si", 0.8285, 0.1423, 0.5475], ["Al", 0.2476, 0.5144, 0.5898], ["O", 0.0227, 0.7504, 0.9462], ["Si", 0.6506, 0.5421, 0.7342], ["Si", 0.4501, 0.4548, 0.9193], ["Si", 0.2626, 0.3905, 0.8509], ["O", 0.2143, 0.7503, 0.4897], ["Al", 0.2891, 0.2856, 0.9372], ["N", 0.0405, 0.1387, 0.8901], ["Al", 0.6099, 0.0432, 0.5178], ["Si", 0.5353, 0.0732, 0.9431], ["O", 0.8601, 0.7987, 0.7269], ["O", 0.8271, 0.7954, 0.8169], ["O", 0.3251, 0.1524, 0.6756], ["O", 0.622, 0.5824, 0.6868], ["Al", 0.4375, 0.2358, 0.5126], ["Si", 0.9384, 0.9575, 0.9427], ["O", 0.7298, 0.6229, 0.76], ["Al", 0.4245, 0.2108, 0.8792], ["O", 0.7404, 0.942, 0.7635], ["N", 0.4263, 0.983, 0.9501], ["Si", 0.8426, 0.4442, 0.6894], ["O", 0.2322, 0.2589, 0.8311], ["N", 0.4861, 0.1186, 0.8406], ["O", 0.7469, 0.188, 0.7096], ["O", 0.206, 0.2276, 0.5962], ["O", 0.7781, 0.978, 0.6862], ["Al", 0.3009, 0.6249, 0.8116], ["N", 0.9057, 0.9135, 0.892], ["O", 0.0917, 0.1638, 0.4695], ["N", 0.2886, 0.1906, 0.5206], ["N", 0.9536, 0.99, 0.8058], ["O", 0.1292, 0.5026, 0.7051], ["N", 0.8471, 0.075, 0.9415], ["N", 0.32, 0.3998, 0.5579], ["O", 0.6893, 0.3835, 0.5006], ["O", 0.1362, 0.3297, 0.7634], ["O", 0.9473, 0.4795, 0.8214], ["Al", 0.4833, 0.7366, 0.8371], ["Al", 0.7712, 0.0324, 0.8941], ["Si", 0.3585, 0.6987, 0.6377], ["O", 0.5036, 0.1931, 0.9228], ["O", 0.5355, 0.299, 0.7118], ["N", 0.9998, 0.2665, 0.9492], ["O", 0.3511, 0.6299, 0.5926], ["Al", 0.9591, 0.2343, 0.664], ["O", 0.2968, 0.4775, 0.8156], ["Al", 0.4699, 0.3784, 0.5856], ["Si", 0.5038, 0.1962, 0.7986], ["Si", 0.1223, 0.729, 0.7798], ["N", 0.3785, 0.3669, 0.8841], ["N", 0.6447, 0.1034, 0.6372], ["Al", 0.9209, 0.806, 0.5259], ["O", 0.7766, 0.1805, 0.8791], ["N", 0.6374, 0.2234, 0.7872], ["O", 0.1082, 0.7461, 0.6942], ["O", 0.607, 0.1137, 0.983], ["O", 0.3882, 0.0782, 0.5883], ["Si", 0.8168, 0.9389, 0.8044], ["Si", 0.7551, 0.8829, 0.719], ["Al", 0.0204, 0.5988, 0.8263], ["O", 0.1654, 0.9701, 0.6827], ["N", 0.7811, 0.4234, 0.6422], ["Si", 0.2579, 0.4894, 0.6804], ["N", 0.1099, 0.2331, 0.6803], ["O", 0.8586, 0.7708, 0.5722], ["Si", 0.3044, 0.7922, 0.759], ["Si", 0.8652, 0.3799, 0.6019], ["O", 0.3953, 0.3532, 0.4807], ["O", 0.6465, 0.6984, 0.557], ["O", 0.3648, 0.6584, 0.8621], ["O", 0.7831, 0.2736, 0.5699], ["Si", 0.676, 0.2865, 0.5335], ["Al", 0.537, 0.1484, 0.6006], ["Al", 0.0569, 0.3985, 0.9175], ["N", 0.217, 0.4419, 0.6351], ["N", 0.0716, 0.0063, 0.9573], ["Al", 0.3525, 0.8172, 0.5065], ["O", 0.6249, 0.6712, 0.4681], ["O", 0.9516, 0.1576, 0.529], ["N", 0.5767, 0.5185, 0.9091], ["N", 0.3972, 0.748, 0.7928], ["O", 0.3231, 0.6103, 0.6728], ["Al", 0.8999, 0.2168, 0.9082], ["O", 0.5033, 0.8622, 0.8677], ["O", 0.6216, 0.0097, 0.9093], ["O", 0.8691, 0.1335, 0.6491]]}, "structure_after_r2scan": {"lattice_angstrom": [[11.81, 0.0, 0.0], [0.0, 11.81, 0.0], [0.0, 0.0, 33.306]], "sites_fractional": [["In", 0.9924, 0.0084, 0.4476], ["In", 0.2358, 0.233, 0.4499], ["In", 0.9828, 0.4688, 0.4415], ["In", 0.2544, 0.7503, 0.4233], ["In", 0.4914, 0.963, 0.4374], ["In", 0.7596, 0.2649, 0.4498], ["In", 0.5572, 0.5017, 0.4678], ["In", 0.7527, 0.7394, 0.4382], ["P", 0.1344, 0.3696, 0.4002], ["P", 0.3745, 0.1209, 0.4031], ["P", 0.1142, 0.8869, 0.3964], ["P", 0.3868, 0.6029, 0.4013], ["P", 0.6233, 0.3801, 0.4053], ["P", 0.8637, 0.1208, 0.4014], ["P", 0.6326, 0.8662, 0.3928], ["P", 0.8809, 0.615, 0.398], ["In", 0.9987, 0.2462, 0.3574], ["In", 0.2516, 0.0034, 0.3539], ["In", 0.9989, 0.7497, 0.3536], ["In", 0.2527, 0.4996, 0.3551], ["In", 0.4992, 0.2527, 0.3579], ["In", 0.7512, 0.0015, 0.3531], ["In", 0.4928, 0.7386, 0.3547], ["In", 0.7446, 0.4954, 0.3551], ["P", 0.125, 0.125, 0.3103], ["P", 0.375, 0.375, 0.3103], ["P", 0.125, 0.625, 0.3103], ["P", 0.375, 0.875, 0.3103], ["P", 0.625, 0.125, 0.3103], ["P", 0.875, 0.375, 0.3103], ["P", 0.625, 0.625, 0.3103], ["P", 0.875, 0.875, 0.3103], ["In", 0.0, 0.0, 0.2659], ["In", 0.25, 0.25, 0.2659], ["In", 0.0, 0.5, 0.2659], ["In", 0.25, 0.75, 0.2659], ["In", 0.5, 0.0, 0.2659], ["In", 0.75, 0.25, 0.2659], ["In", 0.5, 0.5, 0.2659], ["In", 0.75, 0.75, 0.2659], ["P", 0.125, 0.375, 0.2216], ["P", 0.375, 0.125, 0.2216], ["P", 0.125, 0.875, 0.2216], ["P", 0.375, 0.625, 0.2216], ["P", 0.625, 0.375, 0.2216], ["P", 0.875, 0.125, 0.2216], ["P", 0.625, 0.875, 0.2216], ["P", 0.875, 0.625, 0.2216], ["In", 0.0, 0.25, 0.1773], ["In", 0.25, 0.0, 0.1773], ["In", 0.0, 0.75, 0.1773], ["In", 0.25, 0.5, 0.1773], ["In", 0.5, 0.25, 0.1773], ["In", 0.75, 0.0, 0.1773], ["In", 0.5, 0.75, 0.1773], ["In", 0.75, 0.5, 0.1773], ["P", 0.125, 0.125, 0.133], ["P", 0.375, 0.375, 0.133], ["P", 0.125, 0.625, 0.133], ["P", 0.375, 0.875, 0.133], ["P", 0.625, 0.125, 0.133], ["P", 0.875, 0.375, 0.133], ["P", 0.625, 0.625, 0.133], ["P", 0.875, 0.875, 0.133], ["In", 0.005, 0.9977, 0.0871], ["In", 0.2538, 0.2456, 0.0888], ["In", 0.0016, 0.5009, 0.091], ["In", 0.2483, 0.7516, 0.0867], ["In", 0.4905, 0.0087, 0.0863], ["In", 0.7527, 0.2466, 0.09], ["In", 0.4946, 0.5022, 0.0876], ["In", 0.7448, 0.7579, 0.0891], ["P", 0.139, 0.391, 0.0481], ["P", 0.3561, 0.1191, 0.0401], ["P", 0.1343, 0.8801, 0.0387], ["P", 0.3689, 0.6237, 0.0395], ["P", 0.6203, 0.3634, 0.044], ["P", 0.8812, 0.1313, 0.0453], ["P", 0.63, 0.8915, 0.0439], ["P", 0.8824, 0.6313, 0.0469], ["In", 0.0187, 0.2648, 0.008], ["In", 0.2291, 0.9936, 0.9771], ["In", 0.9789, 0.776, 0.0018], ["In", 0.2639, 0.4788, 0.9913], ["In", 0.4802, 0.2536, 0.9987], ["In", 0.7448, 0.0298, 0.9969], ["In", 0.516, 0.749, 0.0058], ["In", 0.7362, 0.5158, 0.0141], ["N", 0.3643, 0.2565, 0.7752], ["N", 0.6893, 0.9996, 0.8357], ["Al", 0.0571, 0.3455, 0.715], ["N", 0.3814, 0.3634, 0.9619], ["Al", 0.8115, 0.7023, 0.7654], ["O", 0.8499, 0.8777, 0.978], ["Al", 0.303, 0.163, 0.6196], ["O", 0.9369, 0.6662, 0.8695], ["Al", 0.1027, 0.3079, 0.629], ["Si", 0.7185, 0.7401, 0.5902], ["Si", 0.3395, 0.4602, 0.5094], ["O", 0.7059, 0.457, 0.8482], ["Al", 0.8115, 0.758, 0.8699], ["N", 0.5234, 0.266, 0.5517], ["Si", 0.0049, 0.6367, 0.9132], ["O", 0.2859, 0.8207, 0.7108], ["O", 0.4511, 0.7532, 0.5288], ["N", 0.3088, 0.3868, 0.7026], ["Al", 0.6352, 0.5136, 0.6355], ["O", 0.8675, 0.4637, 0.5647], ["Al", 0.9944, 0.4627, 0.5379], ["Al", 0.5373, 0.9854, 0.8535], ["O", 0.4628, 0.7244, 0.6353], ["Al", 0.2087, 0.2312, 0.775], ["O", 0.5921, 0.9114, 0.4907], ["Al", 0.1648, 0.0986, 0.6965], ["N", 0.2411, 0.92, 0.5273], ["Al", 0.1374, 0.1463, 0.8609], ["O", 0.7951, 0.0276, 0.5698], ["Al", 0.6775, 0.9923, 0.6014], ["Si", 0.6273, 0.5595, 0.866], ["O", 0.0009, 0.5587, 0.4951], ["O", 0.2829, 0.777, 0.9219], ["O", 0.6928, 0.6517, 0.6274], ["Si", 0.0448, 0.131, 0.9378], ["Si", 0.2004, 0.2826, 0.5477], ["O", 0.5099, 0.7559, 0.9428], ["N", 0.9076, 0.3347, 0.4729], ["O", 0.1079, 0.3868, 0.8752], ["Al", 0.0044, 0.6162, 0.7092], ["Si", 0.174, 0.8293, 0.6796], ["O", 0.1661, 0.1699, 0.9656], ["O", 0.1519, 0.3901, 0.9506], ["Al", 0.4783, 0.6268, 0.5611], ["Al", 0.4135, 0.8453, 0.918], ["O", 0.8753, 0.5537, 0.6943], ["Si", 0.2654, 0.6543, 0.9033], ["N", 0.9554, 0.3078, 0.616], ["N", 0.0779, 0.3289, 0.5276], ["Al", 0.9688, 0.997, 0.8548], ["O", 0.1146, 0.6628, 0.8226], ["O", 0.7781, 0.784, 0.4977], ["Al", 0.7102, 0.1714, 0.8245], ["O", 0.6661, 0.8489, 0.6134], ["N", 0.9957, 0.9058, 0.497], ["Si", 0.7237, 0.0998, 0.6705], ["Si", 0.1193, 0.8538, 0.5145], ["O", 0.2383, 0.7918, 0.6371], ["Al", 0.0748, 0.9882, 0.7831], ["Al", 0.1263, 0.6233, 0.5141], ["Al", 0.6044, 0.642, 0.9326], ["O", 0.5493, 0.6231, 0.833], ["Al", 0.39, 0.2731, 0.6771], ["O", 0.57, 0.0259, 0.5663], ["O", 0.3263, 0.5552, 0.931], ["N", 0.6979, 0.1564, 0.508], ["O", 0.6369, 0.6246, 0.9839], ["Al", 0.3162, 0.0484, 0.5362], ["Al", 0.6351, 0.2684, 0.735], ["O", 0.2444, 0.1628, 0.8979], ["O", 0.0544, 0.7502, 0.5397], ["O", 0.5246, 0.4984, 0.5995], ["Si", 0.8259, 0.3867, 0.8431], ["O", 0.8768, 0.3489, 0.8877], ["N", 0.1382, 0.8509, 0.7713], ["Al", 0.5905, 0.727, 0.6614], ["O", 0.5112, 0.4809, 0.7539], ["O", 0.809, 0.2776, 0.8149], ["N", 0.4223, 0.265, 0.6234], ["O", 0.9617, 0.521, 0.9327], ["Si", 0.9978, 0.2465, 0.4965], ["Al", 0.6087, 0.7663, 0.5078], ["O", 0.1072, 0.545, 0.5602], ["O", 0.9056, 0.3362, 0.7], ["O", 0.6074, 0.8057, 0.7033], ["O", 0.3714, 0.85, 0.4555], ["O", 0.2353, 0.5321, 0.4925], ["Al", 0.4118, 0.3761, 0.7427], ["N", 0.9619, 0.6524, 0.7684], ["N", 0.7021, 0.6662, 0.8911], ["O", 0.1153, 0.0201, 0.8341], ["O", 0.1563, 0.0952, 0.7526], ["O", 0.1357, 0.6184, 0.8997], ["O", 0.1937, 0.6526, 0.7559], ["O", 0.4505, 0.0861, 0.5007], ["O", 0.7045, 0.4145, 0.7209], ["N", 0.4618, 0.5212, 0.5207], ["Si", 0.8068, 0.1393, 0.5441], ["Al", 0.2245, 0.507, 0.5879], ["O", 0.996, 0.7433, 0.9421], ["Si", 0.6208, 0.5305, 0.732], ["Si", 0.4154, 0.4468, 0.9173], ["Si", 0.2242, 0.3782, 0.8505], ["O", 0.1971, 0.7446, 0.4883], ["Al", 0.2508, 0.2834, 0.9362], ["N", 0.0001, 0.1301, 0.8869], ["Al", 0.5893, 0.0394, 0.516], ["Si", 0.5019, 0.0604, 0.9417], ["O", 0.8234, 0.7918, 0.7248], ["O", 0.7919, 0.7871, 0.8142], ["O", 0.2974, 0.1436, 0.6726], ["O", 0.5934, 0.5726, 0.6847], ["Al", 0.4178, 0.2335, 0.5111], ["Si", 0.9055, 0.9467, 0.939], ["O", 0.6985, 0.6117, 0.7581], ["Al", 0.3835, 0.1982, 0.879], ["O", 0.7016, 0.9338, 0.7619], ["N", 0.3916, 0.9711, 0.9487], ["Si", 0.8141, 0.434, 0.6873], ["O", 0.1999, 0.2481, 0.829], ["N", 0.4486, 0.1106, 0.8397], ["O", 0.7202, 0.1817, 0.7087], ["O", 0.183, 0.221, 0.5933], ["O", 0.741, 0.9697, 0.6852], ["Al", 0.2607, 0.617, 0.81], ["N", 0.8686, 0.9048, 0.8888], ["O", 0.0745, 0.1633, 0.4668], ["N", 0.2682, 0.1881, 0.5178], ["N", 0.917, 0.9826, 0.8025], ["O", 0.0996, 0.4933, 0.7021], ["N", 0.8139, 0.0648, 0.939], ["N", 0.2998, 0.3945, 0.5556], ["O", 0.6685, 0.3821, 0.4992], ["O", 0.1037, 0.3214, 0.7615], ["O", 0.9179, 0.4676, 0.8228], ["Al", 0.4457, 0.726, 0.8341], ["Al", 0.7356, 0.022, 0.8918], ["Si", 0.331, 0.6904, 0.6353], ["O", 0.4624, 0.1803, 0.9228], ["O", 0.5048, 0.2871, 0.7105], ["N", 0.9671, 0.2541, 0.9485], ["O", 0.3262, 0.6228, 0.5902], ["Al", 0.9329, 0.2243, 0.6619], ["O", 0.2511, 0.47, 0.8165], ["Al", 0.4466, 0.373, 0.5845], ["Si", 0.469, 0.1901, 0.7982], ["Si", 0.0843, 0.7218, 0.7775], ["N", 0.3405, 0.3557, 0.8837], ["N", 0.6231, 0.1018, 0.6349], ["Al", 0.9042, 0.8017, 0.5268], ["O", 0.7378, 0.1708, 0.8781], ["N", 0.6026, 0.2142, 0.7861], ["O", 0.0755, 0.7362, 0.6902], ["O", 0.5788, 0.1025, 0.98], ["O", 0.368, 0.0742, 0.5853], ["Si", 0.7805, 0.9309, 0.8021], ["Si", 0.7176, 0.8752, 0.7177], ["Al", 0.9811, 0.5929, 0.8234], ["O", 0.1364, 0.9609, 0.6794], ["N", 0.7556, 0.4154, 0.6395], ["Si", 0.2293, 0.4803, 0.6777], ["N", 0.0833, 0.2248, 0.6779], ["O", 0.841, 0.7626, 0.5728], ["Si", 0.267, 0.7818, 0.7565], ["Si", 0.8424, 0.3735, 0.5997], ["O", 0.3785, 0.3501, 0.4788], ["O", 0.6283, 0.6922, 0.5561], ["O", 0.3284, 0.6486, 0.8599], ["O", 0.762, 0.269, 0.5668], ["Si", 0.6536, 0.2839, 0.5314], ["Al", 0.5148, 0.1445, 0.5986], ["Al", 0.0182, 0.3888, 0.9185], ["N", 0.1896, 0.4329, 0.6323], ["N", 0.0409, 0.9937, 0.9524], ["Al", 0.3365, 0.8137, 0.5048], ["O", 0.6109, 0.6691, 0.4667], ["O", 0.928, 0.1533, 0.5239], ["N", 0.5407, 0.5118, 0.9069], ["N", 0.3586, 0.7372, 0.7905], ["O", 0.2951, 0.6013, 0.6702], ["Al", 0.8599, 0.2072, 0.9078], ["O", 0.4638, 0.8536, 0.8645], ["O", 0.5856, 0.9991, 0.9069], ["O", 0.8463, 0.1183, 0.6498]]}, "definitions": "The barrier for holes is the channel's valence edge less the insulator's, and that for electrons is the insulator's conduction edge less the channel's. By our own rule, the glass's valence edge passes over one filled level for every 20 anions, which in oxides usually puts it 0.2 to 0.7 eV under the highest, and with nitrogen can put it further. Its conduction edge passes over up to as many empty levels that are spread over fewer than ten atoms.", "run_times": ["r²SCAN and HSE06 on the channel's crystal in our DFT code (8 atoms): 28 s on 16 vCPUs (AMD EPYC).", "melt, quench and vibrations of the glass with PET-MAD, 6 runs (124 atoms): 3,126 to 3,215 s each on 4 vCPUs (AMD EPYC).", "r²SCAN relaxation of the glass in our DFT code, 6 runs (124 atoms): 217 to 723 s each on 16 vCPUs (AMD EPYC).", "levels of the glass in our DFT code, once with HSE06 and twice with dielectric-dependent PBE0, 6 runs (124 atoms): 172 to 326 s each on 16 vCPUs (AMD EPYC, Intel Xeon).", "melt and quench of the insulator on the channel with PET-MAD, 10 runs (272 atoms): 812 to 1,761 s each on 16 vCPUs (AMD EPYC, Intel Xeon).", "r²SCAN relaxation of the stack in our DFT code, 10 runs (272 atoms): 129 to 688 s each on 16 vCPUs (AMD EPYC, Intel Xeon)."]}